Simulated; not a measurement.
{"property": "hyperfine couplings of a paramagnetic defect, as ESR and ENDOR would see them", "host": "wurtzite AlN", "formula": "AlN", "defect": "an interstitial H next to an interstitial N", "symbol": "H_i–N_i", "charge": -1, "spin_S": "1/2", "method": "Every coupling is calculated by DFT, and not measured, in the plane-wave PAW program VASP 6.6.1 (a patched build), with the tensors as in Szász, Hornos, Marsman and Gali (Phys. Rev. B 88, 075202). Each is under its method's name: the screened hybrid HSE06; DD-PBE0, an unscreened hybrid with a share of 1/ε∞ = 0.236 of exact exchange (with ε∞ from r²SCAN in our DFT code); the meta-GGA r²SCAN; or the GGA PBEsol. With less exact exchange a trapped carrier tends to spread further. The cell has 160 sites, on r²SCAN's lattice from our DFT code, with the Γ point alone, a cutoff of 400 eV and the PAW files Al_GW, H and N. The starting structure and the spin came from an earlier search over sites, shapes and spins, in r²SCAN and HSE06 in our DFT code. HSE06 relaxed it at that spin, aiming at forces under 0.05 eV/Å. Each method was then made self-consistent at that one structure and spin, from HSE06's orbitals. To show the one k-point's error, which is probably smaller in the hybrids, PBEsol was also run on a 2×2×2 Monkhorst–Pack mesh. The contact term includes VASP's perturbative term for the core's polarisation at N, which VASP finds with a GGA's potential in every method. It leaves out the frozen core's polarisation at Al. The calculation is scalar-relativistic, with no spin–orbit coupling, and so has no g shift and no orbital term. It has no vibrations either. Nuclear spins, moments and abundances are from EasySpin's table, after Stone (IAEA INDC(NDS)-0658 and 0650).", "lab_check": "For nuclei other than transition-metal guests' own, the method passed its check against 73 measured couplings of 45 centres: HSE06's median error in a coupling's size was 7%, with 65 within 30%. DD-PBE0's was 7%, r²SCAN's 10% and PBEsol's 19%. HSE06's median error in 16 measured quadrupole couplings' sizes was 8%, and 58 of 71 centres had the point group of their source's model. Signs weren't checked, and many of the measured values were read from abstracts or from others' tables. Another 8 measured centres have no finished calculation.", "known_error": "In tests in HSE06 on a few centres, the largest coupling of the atom with the most spin changed by up to 7% in a cell twice as large (5 centres, in SiC, AlN, Si₃N₄ and HfO₂), by up to 3% with a higher cutoff and finer grids (9 centres), and by under 1% when relaxed further (10). In the first two of those tests, weaker couplings changed by up to 11% and 6%. All of those were at the Γ point. For five more centres in smaller cells of InGaZnO₄, In₂O₃ and ZnO, three of them at a mean-value point, the higher cutoff and finer grids changed none by over 4%. In narrower gaps the spin reaches further, and the errors are larger: for Se⁺ in Si, in PBEsol, 512 sites on a mesh changed the nearest Si's coupling by about 20%, and a weaker one by over a factor of two. Each PAW file was tested on a few small radicals or free ions, against all-electron X2C in PySCF in the same functional, with the coupling's operator by our own code. Each isotope below has VASP's error in a for the worst test with s-like spin, and for the worst with pure p or d spin, whose a comes from polarisation alone, where there was such a test. Those errors are percentages of the all-electron HSE06 value, and a positive one lies on the side away from zero. With p or d spin, much of r²SCAN's and PBEsol's difference from HSE06 in a is this error in the core's treatment, so b and the atoms' spins compare the functionals more fairly. The field gradients weren't tested in that way. Quadrupole couplings of B, Zn, Ga, Ge and In may be somewhat off. Searching 61 defects again, with three times the random moves, found a lower state at 7 of their 183 stable charges (4%).", "definitions": "Couplings are for H = S·A·I, with the state's whole spin S, and include the sign of the isotope's magnetic moment. The isotropic part a is the contact term. The axial part b is half of the dipolar principal value of largest size, so an axial tensor has a + 2b along its axis and a − b across it. At g = 2, 28.0 MHz splits a line by 1 mT. Vzz is the electric field gradient's principal value of largest size, and η is |Vxx − Vyy|/|Vzz|. In the methods other than HSE06, b and Vzz are from the principal values whose axes lie nearest to HSE06's. An atom's spin is the net spin, in electrons, of all the space that is nearer to it than to any other atom, so a vacancy's is shared among its neighbours. The parts by angular momentum are those within its PAW sphere, which misses much of a diffuse orbital and can take in some of a neighbour's. Places are in Å from the defect's middle. They and the axes are in the Cartesian frame of the primitive cell below. A small v is a vacancy.", "notes": ["In the search this charge was never the lowest, at any Fermi level in the gap, so it would be seen only out of equilibrium, as after light or irradiation.", "The quadrupole coupling of Al may be somewhat too small, through its PAW file."], "structure_in_HSE06": {"in_words": "One N lies between the sites, with 4 Al at 1.76 to 1.94 Å and 1 N at 2.00 Å. One H lies between the sites, with 1 N at 1.01 Å. Those two atoms are 2.81 Å apart. Of the host's other atoms, these have drawn apart: Al–N from 1.89 to 3.16 Å.", "atoms_as_element_x_y_z_spin": ["N 0.93 -0.54 1.18 0.58", "H -0.90 0.51 -0.69 0.06", "N -0.03 0.03 -0.49 0.17", "Al 2.43 -1.40 0.89 0.00", "Al 0.66 -0.38 3.08 0.02", "Al -0.84 -1.23 0.77 0.00", "Al 0.64 1.34 0.77 0.00", "N -2.52 -0.37 0.16 0.00", "N -0.94 2.38 0.17 0.00", "Al -2.47 -0.40 -1.77 0.00", "Al -0.88 2.34 -1.76 0.00", "Al 0.57 -0.33 -2.13 0.00", "Al -2.49 1.44 0.74 0.00", "N 2.37 -1.37 2.82 0.11", "N -2.44 1.41 -2.35 0.01", "N -1.00 -1.30 2.71 0.00", "N 0.62 1.52 2.71 0.00", "N -0.99 -1.33 -2.53 0.01", "N 0.65 1.52 -2.53 0.01"]}, "spin_on_all_atoms_by_element": {"HSE06": {"Al": 0.04, "H": 0.06, "N": 0.9}, "DD-PBE0": {"Al": 0.04, "H": 0.06, "N": 0.9}, "r²SCAN": {"Al": 0.04, "H": 0.06, "N": 0.89}, "PBEsol": {"Al": 0.07, "H": 0.06, "N": 0.87}, "PBEsol on the mesh": {"Al": 0.07, "H": 0.07, "N": 0.87}}, "isotopes": {"¹⁴N": {"I": "1", "γ/2π_MHz/T": 3.078, "Q_barn": 0.02044, "natural_abundance_percent": 99.632, "tests_on_radicals": {"with s-like spin": {"all_electron_a_in_HSE06_MHz": 127, "VASP's_error_percent": {"HSE06": 2, "r²SCAN": 13, "PBEsol": 5}}, "with pure p spin": {"all_electron_a_in_HSE06_MHz": 26.2, "VASP's_error_percent": {"HSE06": 6, "r²SCAN": 67, "PBEsol": 22}}, "VASP's_error_in_b_in_HSE06_percent": 3}}, "¹H": {"I": "1/2", "γ/2π_MHz/T": 42.577, "natural_abundance_percent": 99.9885, "tests_on_radicals": {"with s-like spin": {"all_electron_a_in_HSE06_MHz": 1440, "VASP's_error_percent": {"HSE06": 0, "r²SCAN": 1, "PBEsol": 0}}}}, "²⁷Al": {"I": "5/2", "γ/2π_MHz/T": 11.103, "Q_barn": 0.1466, "natural_abundance_percent": 100.0, "tests_on_radicals": {"with s-like spin": {"all_electron_a_in_HSE06_MHz": 640, "VASP's_error_percent": {"HSE06": -1, "r²SCAN": -5, "PBEsol": 0}}, "with pure p spin": {"all_electron_a_in_HSE06_MHz": -118, "VASP's_error_percent": {"HSE06": 4, "r²SCAN": 11, "PBEsol": -4}}, "VASP's_error_in_b_in_HSE06_percent": 0}}}, "about_the_shells": "No symmetry was imposed on the runs. The approximate point group has those of the crystal's operations that keep the nearby atoms within 0.07 Å (0.2 Å in a flexible network, if its bonds match), and the main spins and their couplings within 15%, in HSE06 or on a mesh if one was run. Spins and tensors are averaged over it, since the supercell and its k-point often have less symmetry than the defect. Where they split like nuclei by more than that, the group found is too low. A shell is the nuclei of one element that lie about as far from the defect's middle and whose principal values match within about 5% of the largest, by symmetry or by chance. Its values are their mean, and its place, neighbours and axis are those of one of them. Only the defect's own atoms, those with the most spin and the most strongly coupled are given, and none that lies nearly as close to the defect's image in the next cell. The values are for one frozen structure, whose spin can be gathered on fewer atoms than ESR finds. A real centre that hops or tunnels between like distortions shows their average, and one on another of the host's sites may differ.", "approximate_point_group": "Cs", "shells": [{"nucleus": "¹⁴N", "count": 1, "role": "the defect's own", "place_Å": "-0.03 0.03 -0.49", "from_the_nearest_atom_with_the_most_spin_Å": 2.0, "neighbours": "1 H at 1.01 Å and 3 Al at 1.78 to 1.95 Å", "spin_on_each_atom": {"HSE06": 0.174, "DD-PBE0": 0.175, "r²SCAN": 0.174, "PBEsol": 0.178, "PBEsol on the mesh": 0.178}, "spin_in_its_sphere_in_HSE06": {"s": 0.036, "p": 0.117}, "isotropic_a_MHz": {"HSE06": 109, "DD-PBE0": 109, "r²SCAN": 111, "PBEsol": 101, "PBEsol on the mesh": 101}, "core's_part_of_a_in_HSE06_MHz": -6.72, "axial_b_MHz": {"HSE06": 8.95, "DD-PBE0": 8.96, "r²SCAN": 9.09, "PBEsol": 8.93, "PBEsol on the mesh": 8.87}, "principal_values_in_HSE06_MHz": [127, 100, 99.0], "axis_of_b_in_HSE06": "0.19 -0.11 0.97", "quadrupole_coupling_eQVzz/h_MHz": {"HSE06": 3.64, "DD-PBE0": 3.64, "r²SCAN": 3.76, "PBEsol": 3.46, "PBEsol on the mesh": 3.45}, "η_in_HSE06": 0.31}, {"nucleus": "¹⁴N", "count": 1, "role": "the defect's own and the one with the most spin in HSE06", "place_Å": "0.93 -0.54 1.18", "neighbours": "4 Al at 1.76 to 1.94 Å and 1 N at 2.00 Å", "spin_on_each_atom": {"HSE06": 0.576, "DD-PBE0": 0.574, "r²SCAN": 0.563, "PBEsol": 0.514, "PBEsol on the mesh": 0.515}, "spin_in_its_sphere_in_HSE06": {"s": 0.019, "p": 0.434}, "isotropic_a_MHz": {"HSE06": 30.6, "DD-PBE0": 29.9, "r²SCAN": 47.1, "PBEsol": 24.5, "PBEsol on the mesh": 24.3}, "core's_part_of_a_in_HSE06_MHz": -33.0, "axial_b_MHz": {"HSE06": 32.4, "DD-PBE0": 32.4, "r²SCAN": 32.4, "PBEsol": 28.6, "PBEsol on the mesh": 28.7}, "principal_values_in_HSE06_MHz": [95.4, -2.13, -1.54], "axis_of_b_in_HSE06": "0.51 -0.29 0.81", "quadrupole_coupling_eQVzz/h_MHz": {"HSE06": 3.46, "DD-PBE0": 3.45, "r²SCAN": 3.38, "PBEsol": 2.97, "PBEsol on the mesh": 2.99}, "η_in_HSE06": 0.14}, {"nucleus": "¹H", "count": 1, "role": "the defect's own", "place_Å": "-0.90 0.51 -0.69", "from_the_nearest_atom_with_the_most_spin_Å": 2.81, "neighbours": "1 N at 1.01 Å", "spin_on_each_atom": {"HSE06": 0.06, "DD-PBE0": 0.06, "r²SCAN": 0.063, "PBEsol": 0.064, "PBEsol on the mesh": 0.065}, "spin_in_its_sphere_in_HSE06": {"s": 0.018, "p": 0.003}, "isotropic_a_MHz": {"HSE06": 75.1, "DD-PBE0": 75.1, "r²SCAN": 77.9, "PBEsol": 71.7, "PBEsol on the mesh": 72.4}, "axial_b_MHz": {"HSE06": -7.48, "DD-PBE0": -7.49, "r²SCAN": -7.67, "PBEsol": -7.6, "PBEsol on the mesh": -7.59}, "principal_values_in_HSE06_MHz": [89.0, 76.2, 60.1]}, {"nucleus": "¹⁴N", "count": 1, "place_Å": "2.37 -1.37 2.82", "from_the_nearest_atom_with_the_most_spin_Å": 2.34, "neighbours": "4 Al at 1.82 to 2.00 Å", "spin_on_each_atom": {"HSE06": 0.114, "DD-PBE0": 0.114, "r²SCAN": 0.12, "PBEsol": 0.126, "PBEsol on the mesh": 0.124}, "spin_in_its_sphere_in_HSE06": {"s": 0.011, "p": 0.076}, "isotropic_a_MHz": {"HSE06": 28.0, "DD-PBE0": 27.9, "r²SCAN": 30.5, "PBEsol": 25.2, "PBEsol on the mesh": 25.9}, "core's_part_of_a_in_HSE06_MHz": -5.53, "axial_b_MHz": {"HSE06": 5.92, "DD-PBE0": 5.92, "r²SCAN": 6.23, "PBEsol": 6.25, "PBEsol on the mesh": 6.13}, "principal_values_in_HSE06_MHz": [39.9, 22.2, 22.0], "axis_of_b_in_HSE06": "0.67 -0.39 0.64", "quadrupole_coupling_eQVzz/h_MHz": {"HSE06": 0.64, "DD-PBE0": 0.64, "r²SCAN": 0.62, "PBEsol": 0.53, "PBEsol on the mesh": 0.54}, "η_in_HSE06": 0.43}, {"nucleus": "²⁷Al", "count": 2, "place_Å": "0.64 1.34 0.77", "from_the_nearest_atom_with_the_most_spin_Å": 1.94, "neighbours": "5 N at 1.92 to 1.99 Å", "spin_on_each_atom": {"HSE06": 0.003, "DD-PBE0": 0.003, "r²SCAN": 0.003, "PBEsol": 0.006, "PBEsol on the mesh": 0.006}, "spin_in_its_sphere_in_HSE06": {"s": -0.003, "p": 0.001, "d": 0.006}, "isotropic_a_MHz": {"HSE06": -26.5, "DD-PBE0": -26.3, "r²SCAN": -21.7, "PBEsol": -17.7, "PBEsol on the mesh": -17.7}, "axial_b_MHz": {"HSE06": 2.37, "DD-PBE0": 2.38, "r²SCAN": 2.21, "PBEsol": 2.1, "PBEsol on the mesh": 2.1}, "principal_values_in_HSE06_MHz": [-29.7, -28.0, -21.8], "axis_of_b_in_HSE06": "0.44 -0.58 0.69", "quadrupole_coupling_eQVzz/h_MHz": {"HSE06": 4.07, "DD-PBE0": 4.07, "r²SCAN": 3.91, "PBEsol": 4.04, "PBEsol on the mesh": 4.09}, "η_in_HSE06": 0.7}, {"nucleus": "²⁷Al", "count": 1, "place_Å": "2.43 -1.40 0.89", "from_the_nearest_atom_with_the_most_spin_Å": 1.76, "neighbours": "4 N at 1.76 to 1.92 Å", "spin_on_each_atom": {"HSE06": 0.0, "DD-PBE0": 0.0, "r²SCAN": -0.001, "PBEsol": 0.002, "PBEsol on the mesh": 0.002}, "spin_in_its_sphere_in_HSE06": {"s": -0.003, "p": -0.002, "d": 0.007}, "isotropic_a_MHz": {"HSE06": -26.4, "DD-PBE0": -26.2, "r²SCAN": -26.3, "PBEsol": -21.5, "PBEsol on the mesh": -21.2}, "axial_b_MHz": {"HSE06": 2.85, "DD-PBE0": 2.86, "r²SCAN": 2.6, "PBEsol": 2.68, "PBEsol on the mesh": 2.69}, "principal_values_in_HSE06_MHz": [-29.7, -28.9, -20.7], "axis_of_b_in_HSE06": "0.83 -0.48 -0.30", "quadrupole_coupling_eQVzz/h_MHz": {"HSE06": 9.57, "DD-PBE0": 9.57, "r²SCAN": 9.27, "PBEsol": 9.5, "PBEsol on the mesh": 9.46}, "η_in_HSE06": 1.0}, {"nucleus": "²⁷Al", "count": 1, "place_Å": "0.66 -0.38 3.08", "from_the_nearest_atom_with_the_most_spin_Å": 1.93, "neighbours": "5 N at 1.93 to 2.00 Å", "spin_on_each_atom": {"HSE06": 0.015, "DD-PBE0": 0.015, "r²SCAN": 0.014, "PBEsol": 0.016, "PBEsol on the mesh": 0.016}, "spin_in_its_sphere_in_HSE06": {"p": 0.007, "d": 0.009}, "isotropic_a_MHz": {"HSE06": -5.24, "DD-PBE0": -4.84, "r²SCAN": -3.57, "PBEsol": 2.49, "PBEsol on the mesh": 1.53}, "axial_b_MHz": {"HSE06": 5.48, "DD-PBE0": 5.47, "r²SCAN": 5.11, "PBEsol": 4.86, "PBEsol on the mesh": 4.85}, "principal_values_in_HSE06_MHz": [-11.1, -10.3, 5.72], "axis_of_b_in_HSE06": "-0.05 0.03 1.00", "quadrupole_coupling_eQVzz/h_MHz": {"HSE06": -3.48, "DD-PBE0": -3.49, "r²SCAN": -3.45, "PBEsol": -3.94, "PBEsol on the mesh": -3.95}, "η_in_HSE06": 0.55}, {"nucleus": "²⁷Al", "count": 1, "place_Å": "0.57 -0.33 -2.13", "from_the_nearest_atom_with_the_most_spin_Å": 3.33, "neighbours": "4 N at 1.78 to 1.89 Å", "spin_on_each_atom": {"HSE06": 0.004, "DD-PBE0": 0.004, "r²SCAN": 0.004, "PBEsol": 0.005, "PBEsol on the mesh": 0.005}, "spin_in_its_sphere_in_HSE06": {"p": 0.002, "d": 0.002}, "isotropic_a_MHz": {"HSE06": -4.29, "DD-PBE0": -4.11, "r²SCAN": -4.81, "PBEsol": -2.89, "PBEsol on the mesh": -2.57}, "axial_b_MHz": {"HSE06": 1.94, "DD-PBE0": 1.95, "r²SCAN": 1.98, "PBEsol": 2.1, "PBEsol on the mesh": 2.08}, "principal_values_in_HSE06_MHz": [-6.39, -6.06, -0.4], "axis_of_b_in_HSE06": "-0.55 0.32 0.77", "quadrupole_coupling_eQVzz/h_MHz": {"HSE06": 7.86, "DD-PBE0": 7.86, "r²SCAN": 7.57, "PBEsol": 7.64, "PBEsol on the mesh": 7.68}, "η_in_HSE06": 0.78}], "agreement_between_methods": {"about": "Each is against HSE06. The overlap is 1 − Σ|s − s′|/Σ(|s| + |s′|) over all atoms, and is 1 where their spins are the same. The counts and the mean are over the shells above that have a principal value of 5 MHz or more in HSE06, and the mean is of the changes' sizes, in the principal value whose axis lies nearest to that of HSE06's largest. DD-PBE0 has nearly HSE06's share of exact exchange in this host, so their agreement is little test.", "DD-PBE0": {"overlap_of_the_atoms'_spins": 1.0, "shells_with_the_same_sign_of_a": "8 of 8", "same_strongest_shell": true, "mean_change_in_the_largest_principal_value_percent": 1}, "r²SCAN": {"overlap_of_the_atoms'_spins": 0.98, "shells_with_the_same_sign_of_a": "8 of 8", "same_strongest_shell": true, "mean_change_in_the_largest_principal_value_percent": 9}, "PBEsol": {"overlap_of_the_atoms'_spins": 0.94, "shells_with_the_same_sign_of_a": "7 of 8", "same_strongest_shell": true, "mean_change_in_the_largest_principal_value_percent": 22}}, "host_crystal": {"space_group": "P6_3mc", "primitive_cell_Å": ["3.1071 0.0000 0.0000", "-1.5536 2.6908 0.0000", "0.0000 0.0000 4.9789"], "supercell_matrix": [[-4, 0, 0], [1, -2, 2], [2, 5, 0]], "nearest_image_Å": 12.4}, "run_times": ["a rough start in PBEsol or PBEsol+U, an HSE06 relaxation, and the couplings in HSE06 and then in the three other methods, and in PBEsol on a mesh, in VASP (162 atoms): 3,047 s on 16 vCPUs (AMD EPYC)."]}